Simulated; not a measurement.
{"formula": "TiSn(PO4)2", "space_group": "P2_1/m", "property": "elastic stiffness", "method": {"name": "r²SCAN, from the stresses under strains of about 1% with the atoms relaxed, at 0 K", "program": "dft", "known_error": "In our tests of r²SCAN on semiconductors and insulators without moments, the bulk modulus was typically 6% from the measured one (167 crystals), and the shear modulus 4%, mostly too high (57)."}, "notes": ["The constants are the independent ones, in Voigt's notation, with x along a and y in the plane of a and b.", "The first three moduli are a polycrystal's, as Hill's means of Reuss's and Voigt's bounds, and they give the sound speeds and the Debye temperature. The hydrostatic bulk modulus is a single crystal's, in the limit of zero pressure. The minimum conductivity is Cahill's estimate of what vibrations alone would carry in the same solid fully disordered, at high temperature, and isn't the crystal's.", "An elastically stable crystal can still have unstable vibrations.", "The values leave out spin–orbit coupling.", "The remaining notes are on the crystal's structure and ground state.", "The gap in r²SCAN is typically 20 to 30% too narrow, by our tests."], "caution": "Some of these results are doubtful; see the notes after them.", "structure": {"cell": {"a": 4.99, "b": 6.25, "c": 10.517, "beta": 100.52}, "sites": [["Ti", "2e", 0.1625, 0.25, 0.2021], ["Sn", "2e", 0.2719, 0.25, 0.6803], ["P", "2e", 0.8072, 0.25, 0.3752], ["P", "2e", 0.8806, 0.25, 0.8991], ["O", "2e", 0.1642, 0.25, 0.8662], ["O", "2e", 0.4986, 0.25, 0.3234], ["O", "2e", 0.867, 0.25, 0.5186], ["O", "2e", 0.9079, 0.25, 0.0488], ["O", "4f", 0.0543, 0.5675, 0.692], ["O", "4f", 0.28, 0.546, 0.1536]], "relaxed_in": "r²SCAN", "starting_structure": "a calculated one from the Alexandria database"}, "values": {"bulk_modulus_GPa": 52.8, "shear_modulus_GPa": 25.8, "young_modulus_GPa": 66.5, "poisson_ratio": 0.29, "elastically_stable": true, "elastic_constants_GPa": {"C11": 89.7, "C12": 14.6, "C13": 38.2, "C22": 149, "C23": 71.8, "C33": 75.9, "C44": 43.3, "C55": 34.8, "C66": 15.1, "C15": 21.0, "C25": 19.8, "C35": 25.6, "C46": 1.8}, "density_g_per_cm3": 3.67, "hydrostatic_bulk_modulus_GPa": 43.0, "bulk_modulus_bounds_GPa": [43.0, 62.6], "shear_modulus_bounds_GPa": [20.3, 31.3], "universal_anisotropy_index": 3.2, "bulk_over_shear_modulus": 2.05, "young_moduli_along_x_y_z_GPa": [62.9, 74.0, 27.1], "linear_compressibilities_along_x_y_z_per_TPa": [9.55, 2.37, 11.3], "longitudinal_sound_speed_km_per_s": 4.87, "transverse_sound_speed_km_per_s": 2.65, "mean_sound_speed_km_per_s": 2.96, "debye_temperature_K": 370, "minimum_lattice_thermal_conductivity_W_per_m_K": 1.0}, "ground_state": {"method": "r²SCAN", "program": "dft", "energy_above_hull_meV_per_atom": 73, "magnetic_order": "none"}, "notes_on_the_results": {"notes": ["The crystal is so anisotropic that its polycrystal's moduli are only a rough guide."]}, "run_times": {"this_property": ["r²SCAN relaxation in a fixed cell for the elastic constants, 9 runs (24 atoms, 60 k-points): from 13 s (2 steps) to 66 s (7 steps) on 16 vCPUs (Intel Xeon), summing to 5.7 min."]}}